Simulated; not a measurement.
{"formula": "Tl2SnGeBr6", "space_group": "P2_1/c", "property": "Mössbauer parameters", "of": {"nucleus": "119Sn"}, "method": {"name": "r²SCAN+rVV10", "program": "dft", "known_error": "In our tests its isomer shifts missed 27 measured ones by 0.12 mm/s on average, and its splittings were typically a quarter off, and too large for tin(II)."}, "notes": ["The parameters are for atoms at rest. Velocities are for the γ ray of 23.87 keV. The splitting has the sign of eQVzz, for the excited level's tabulated quadrupole moment Q of −132 mb (Stone, IAEA, INDC(NDS)-0833, 2021).", "The isomer shift is against CaSnO₃ or SnO₂, from the density at the nucleus by a straight line that is fitted to the measured shifts of 27 sites. How well it ranks similar crystals hasn't been tested.", "Spin–orbit coupling is left out, which can move the gradients at and beside Tl and Sn. In our tests it moved some heavy elements' by next to nothing, and Bi's in Bi₂Se₃ by over half.", "The remaining notes are on the crystal's structure and ground state.", "Without spin–orbit coupling, the gap in r²SCAN+rVV10 of a halide of Tl or Pb is typically about 10% too narrow.", "With spin–orbit coupling a gap in r²SCAN+rVV10 is usually too narrow, so it needn't be nearer the real one than the gap without."], "values": {"sites": {"Sn": {"isomer_shift_mm_per_s": 4.1, "quadrupole_splitting_mm_per_s": -0.09, "Vzz_1e21_V_per_m2": 1.01, "asymmetry": 0.3, "Vzz_axis": "at 89° to its shortest bond (to Br)"}}}, "structure": {"cell": {"a": 7.223, "b": 8.115, "c": 13.132, "beta": 123.39}, "sites": [["Tl", "4e", 0.2947, 0.0939, 0.7517], ["Sn", "2a", 0, 0, 0], ["Ge", "2d", 0.5, 0, 0.5], ["Br", "4e", 0.1509, 0.0201, 0.2571], ["Br", "4e", 0.2271, 0.6801, 0.0482], ["Br", "4e", 0.3833, 0.1967, 0.0495]], "relaxed_in": "r²SCAN+rVV10", "starting_structure": "a calculated one from the Alexandria database"}, "ground_state": {"method": "r²SCAN+rVV10", "program": "dft", "energy_above_hull_meV_per_atom": 26, "magnetic_order": "none"}, "notes_on_the_results": {"notes": ["By Löwdin's projections, Sn's valence shell holds 1.92 s and 1.48 p electrons, of which the p orbital along the axis of Vzz holds 0.49 electrons, and the two across it 0.50 each on average. These counts move charge from anions to cations, so they compare only between sites with like neighbours, and to about 0.03 electron. In our tests an imbalance of under 0.2 electron followed the gradient poorly. In a few test crystals an s electron was worth about +3.6 mm/s of shift, and a p electron −0.4."]}, "run_times": {"this_property": ["r²SCAN+rVV10 single point with electric field gradients (20 atoms, 72 k-points): 17 s on 16 vCPUs (Intel Xeon).", "r²SCAN+rVV10 single point (20 atoms, 72 k-points): 24 s on 16 vCPUs (Intel Xeon).", "Together these used 11 vCPU-minutes."]}}